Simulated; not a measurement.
{"formula": "Ru2AlAs", "space_group": "P4/mmm", "property": "orbital make-up of the electronic states", "method": {"name": "r²SCAN, with Löwdin's projections of the states", "program": "our DFT code", "known_error": "In our tests on 61 crystals, our DFT code and VASP agreed within 0.05 eV on a centre and 1 point on a share nine times in ten, but another choice of orbitals often changes a share by 10 to 60% of itself, and typically moves a centre by 0.1 eV, or by 0.3 for an early metal's d and 0.7 for a metal's p."}, "notes": ["Our DFT code projects the states on free atoms' orbitals, made orthogonal by Löwdin's method, and our own script averages over energy, so counts and shares are approximate.", "A shell's centre is the mean energy of the middle 80% of its filled states, over all its element's atoms, and its marks are the means around their 10% and 90% points. Its count includes its share of the bonds, so a formally empty shell has one too.", "Energies are from the Fermi level, and states are counted down to −12 eV, or −17 for Al 3p, As 4s and As 4p. A shell may have gaps between its marks, so its centre is a mean and needn't be a level. Weight in a distant band can pull a mark far out, and the centre too.", "Densities of states are of both spins, and are converged to about 5%, except beside narrow peaks and in dips. Those at the Fermi level are averaged over about 0.1 eV, so beside a steep edge they take in its tail.", "The rest of the states lies in shells that aren't named, such as most elements' outer s, or in no orbital, as between the atoms. Most metals' empty p shells aren't projected on, so their neighbours' counts and shares take in part of that weight."], "structure": {"cell": {"a": 4.223, "c": 3.023}, "sites": [["Ru", "2e", 0, 0.5, 0.5], ["Al", "1a", 0, 0, 0], ["As", "1c", 0.5, 0.5, 0]], "relaxed_in": "r²SCAN", "starting_structure": "a calculated one from the Alexandria database"}, "values": {"filled_shells": {"Ru 4d": {"electrons_per_atom": 7.5, "centre_eV": -2.82, "lower_mark_eV": -5.9, "upper_mark_eV": -1.0}, "Al 3p": {"electrons_per_atom": 1.9, "centre_eV": -4.63, "lower_mark_eV": null, "upper_mark_eV": -1.5}, "As 4s": {"electrons_per_atom": 1.5, "centre_eV": -12.71, "lower_mark_eV": -14.1, "upper_mark_eV": -6.0}, "As 4p": {"electrons_per_atom": 3.2, "centre_eV": -5.67, "lower_mark_eV": -8.0, "upper_mark_eV": -2.1}}, "states_at_the_fermi_level_per_eV_per_atom": 0.24, "mean_states_per_eV_per_atom_in_ranges_from_the_fermi_level": {"−1.5 to 0 eV": 0.61, "−0.3 to 0 eV": 0.25, "0 to 0.3 eV": 0.22, "0 to 1.5 eV": 0.51}, "shares_at_the_fermi_level_percent": {"Ru 4d": 60, "As 4s": 11, "As 4p": 10, "Al 3p": 6, "the rest": 14}, "states_at_the_fermi_level_per_eV_per_atom_of_its_element": {"Ru 4d": 0.29, "Al 3p": 0.056, "As 4s": 0.1, "As 4p": 0.094}}, "ground_state": {"method": "r²SCAN", "program": "our DFT code", "energy_above_hull_meV_per_atom": 123, "magnetic_order": "none"}, "notes_on_the_results": {"notes": ["Part of Al 3p lies far down, among the s bands, which pull its lower mark down to −10.2 eV, so that isn't given as a value.", "Within 1.5 eV of the Fermi level the density of states, per eV and atom and averaged over about 0.1 eV, is highest (1.20) at the lower end of that range. Within 1.5 eV of the Fermi level it is lowest (0.22) at +0.15 eV."]}, "run_times": {"this_property": ["Our DFT code, r²SCAN single point with density of states (4 atoms, 972 k-points, 5,632-point k-mesh for the density of states): 13 s on 4 vCPUs (AMD EPYC)."]}}